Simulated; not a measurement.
{"formula": "Fe2Cl3F", "space_group": "C2/m", "property": "altermagnetism and spin splitting", "method": {"name": "r²SCAN+U+rVV10 (U = 2.5 eV on Fe)", "program": "dft", "known_error": "Its classing of a given order agreed with a second analysis for all 137 antiferromagnets in our tests, so it is as sure as the calculated order and structure."}, "notes": ["In the calculated order, spins are parallel out to 3.34 Å, and opposed in all of the Fe1–Fe1 pairs at 3.48 Å and in none of the Fe2–Fe2 pairs at 3.50 Å. An element's sites are numbered as they come in the structure. The real crystal's pattern can be another.", "The remaining notes are on the crystal's structure and ground state.", "In our tests on five chlorides and bromides, the gap in r²SCAN with a U was up to 1.5 eV too narrow. We have tested no fluoride, whose gap may be several eV too narrow.", "r²SCAN+U+rVV10 can choose the wrong magnetic order, or give one to a crystal that really has none."], "values": {"is_altermagnet": false, "largest_spin_moment_within_a_sphere_μB": 3.49}, "structure": {"cell": {"a": 15.588, "b": 3.539, "c": 11.551, "beta": 126.31}, "sites": [["Fe", "4i", 0.2238, 0, 0.3527], ["Fe", "4i", 0.274, 0, 0.8909], ["Cl", "4i", 0.1304, 0, 0.919], ["Cl", "4i", 0.146, 0, 0.4838], ["Cl", "4i", 0.3936, 0, 0.8176], ["F", "4i", 0.2852, 0, 0.2364]], "relaxed_in": "r²SCAN+U+rVV10 (U = 2.5 eV on Fe)", "starting_structure": "a calculated one from the Alexandria database"}, "ground_state": {"method": "r²SCAN+U+rVV10", "program": "dft", "energy_above_hull_meV_per_atom": 46, "magnetic_order": "antiferromagnetic"}, "notes_on_the_results": {"notes": ["It isn't an altermagnet, since a translation takes one spin's atoms to the other's, which makes the two spins' bands the same at every k-point. None of the orders that were searched is one."]}}